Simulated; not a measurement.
{"formula": "MgZnSe2", "space_group": "P-4m2", "property": "point defect", "of": {"defect": "Fe on Mg's site"}, "method": {"name": "HSE06 supercell at one k-point, with the atoms relaxed from where r²SCAN+rVV10 left them after a search in PBEsol, and corrected for its size, with r²SCAN+rVV10's changes of energy in a larger supercell of 96 atoms", "program": "VASP 6.6.1, with our DFT code for the band gap and the permittivities, and pydefect 0.10.1 for the correction", "known_error": "Twelve levels of V to Ni in five semiconductors, none an oxide or halide, lay 0.2 eV too near the valence band on average and up to 0.75; those tests had no larger supercell and no relaxation in the hybrid."}, "notes": ["Charges from +4 to −2 were calculated, in a supercell of 48 atoms whose images lie 10.8 Å apart. There, at one mean-value k-point, away from Γ, VASP relaxed 32 defect structures with PBEsol, and then, with r²SCAN+rVV10, the best at each charge that the defect held. A relaxation stops, often at its first step in the second functional, once it is predicted to gain under 4 meV more in the first or 8 meV in the second, and that gain is counted. One that runs out of steps may have up to 50 meV left. The size correction (after Kumagai and Oba) uses a static permittivity of 7.8 to 8.1 by axis.", "Where Fe has a partly filled d or f shell, its levels are less sure, since its starting structures and spins are r²SCAN's, and a hybrid too can misplace such a shell.", "An electron that might trap itself beside it wasn't sought. Only the nearest neighbours are listed, so longer bonds may be left out.", "The remaining notes are on the crystal's structure and ground state.", "The gap in r²SCAN+rVV10 is typically 20 to 30% too narrow, by our tests."], "caution": "Some of these results are doubtful; see the notes after them.", "structure": {"cell": {"a": 4.08, "c": 5.817}, "sites": [["Mg", "1a", 0, 0, 0], ["Zn", "1c", 0.5, 0.5, 0.5], ["Se", "2g", 0, 0.5, 0.2629]], "relaxed_in": "r²SCAN+rVV10", "starting_structure": "an ordered model of a disordered alloy, made by putting other elements into a structure from the Materials Project or the Crystallography Open Database and relaxing it with the learned potential PET-OMat"}, "values": {"host_band_gap_eV": 2.94, "stable_charges": [1, 0], "transition_levels": [{"charges": "+1/0", "above_valence_band_eV": 0.62, "below_conduction_band_eV": 2.32}], "capture_of_a_carrier": {"charge_before": 1, "captures": "electron", "zero_phonon_line_eV": 2.32, "relaxation_energy_eV": 0.32, "mean_phonon_energy_meV": 27, "huang_rhys_factor": 11.8, "classical_barrier_to_nonradiative_capture_eV": 3.1, "emission_peak_if_radiative_eV": 2.0, "emission_width_at_300_K_eV": 0.32}}, "ground_state": {"method": "r²SCAN+rVV10", "program": "our DFT code", "energy_above_hull_meV_per_atom": 30, "magnetic_order": "none"}, "notes_on_the_results": {"notes": ["VASP then relaxed the perfect cell and five of the defect's structures in HSE06, on the same lattice but without dispersion forces. The perfect cell's atoms moved by up to 0.01 Å, which gained 0.00 eV, and the defect's structures were given the same moves beforehand. The valence-band top is the perfect cell's highest level, moved by r²SCAN's step from its k-point to the true top, and the gap of 2.9 eV is HSE06's by our DFT code.", "With r²SCAN+rVV10, VASP also relaxed the states that are stable or nearly so in a larger supercell, of 96 atoms whose images lie 14.2 Å apart, and corrected them likewise. That changed their energies by −0.01 eV at +1, 0.00 eV at 0 and −0.05 eV at −1. HSE06 wasn't run in that cell, and its energies at those charges are given the same changes.", "As the Fermi level rises through the gap, the defect's charge goes from +1 to 0. (+1/0) lies 0.62 eV above the valence-band top and 2.32 eV below the conduction-band bottom. No negative state was found to be stable in the gap (though the crossing (0/−1) lies only 0.25 eV inside the conduction band).", "Counting from the valence-band top, the study from r²SCAN+rVV10's energies, in the same gap, has (+1/0) at 1.06 eV; (0/−1) at 2.88 eV.", "At a charge of 0, with four unpaired electrons and 96% of the atoms' spin on one Fe, it has 4 Se at 2.49 Å, where Mg had 4 Se at 2.55 Å. At a charge of +1, with five unpaired electrons and 86% of the atoms' spin on one Fe, it has 4 Se at 2.43 Å, where Mg had 4 Se at 2.55 Å.", "In HSE06 some of the charge is in a band at a charge of +3, so that state is left out.", "The defect's own relaxation in HSE06 gained 0.03 eV at +2, 0.00 eV at +1, 0.01 eV at 0 and 0.01 eV at −1.", "At a charge of +1 the defect can capture an electron from the conduction-band bottom, which frees 2.32 eV. The atoms then move, by 1.9 amu^½ Å in mass-weighted distance, and give 0.32 eV to phonons, so the emission peaks at 2.00 eV. Of that relaxation, 0.12 eV is the correction for the cell's size, mostly for the ions' polarisation beyond it. The motion and its forces are only those within the cell. By the forces that set off that motion, the phonons' mean energy is 27 meV, and so the Huang–Rhys factor is 12. That makes the band 0.22 eV wide at half its height in the cold, and 0.32 eV at 300 K. The two states' parabolas cross 3.1 eV up, which is the classical barrier to capture without light. Any error in HSE06's gap passes into these energies. Stiff modes rule the phonons' mean energy, so the Huang–Rhys factor is a lower bound. This isn't the light of a transition within Fe's own d or f shells, which wasn't calculated. In our one test, HSE06 put the emission of C in GaN 0.6 eV too low.", "HSE06 often makes so wide a gap too narrow, by a few tenths of an eV or, in the widest, by over 2 eV, so levels may lie further from one edge or both than is given, and one just inside the true gap may be missed.", "The remaining notes are on the crystal's structure and ground state.", "Another structure of this formula, one from Alexandria in space group Pna2_1, lies 6 meV per atom below the crystal."]}, "run_times": {"this_property": ["Our DFT code, r²SCAN single point, 2 runs (4 atoms): 5 s (96 k-points) and 6 s (392 k-points) on 4 vCPUs (AMD EPYC).", "Our DFT code, r²SCAN single point with band energies, 3 runs (4 atoms): from 4 s (96 k-points, bands at 3 k-points) to 8 s (96 k-points, bands at 78 k-points) on 4 vCPUs (AMD EPYC), summing to 17 s.", "Our DFT code, HSE06 single point with band energies (4 atoms, 108 k-points, bands at 1 k-point): 15 s on 16 vCPUs (AMD EPYC).", "Our DFT code, r²SCAN DFPT Γ-point phonons, permittivity and Born charges with their ground state (4 atoms, 150 k-points, further k-points of its own for the field's response): 31 s on 4 vCPUs (AMD EPYC).", "pydefect, finite-size charge corrections, 42 runs: 1 to 3 s each on 4 vCPUs, summing to 84 s.", "Its runs, timed or not, include those on the perfect crystal, and the semilocal search for the defect's structures."]}}